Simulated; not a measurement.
{"formula": "RbGa3", "space_group": "I-4m2", "property": "piezoelectric response", "method": {"name": "r²SCAN, from the Berry phases and stresses of strained cells, the Born charges and the vibrations at Γ, at 0 K", "program": "dft", "known_error": "In our tests of r²SCAN on three crystals like wurtzite, d₃₃ was 2 to 20% from the measured one, and a soft crystal's coefficients, or those whose electrons' and atoms' parts largely cancel, can be much further off."}, "notes": ["The coefficients are the independent ones of one domain, in Voigt's notation, with x along a and y in the plane of a and b. e is for a held strain, and d for a free crystal. Both change sign in the inverted crystal."], "caution": "Some of these results are doubtful; see the notes after them.", "structure": {"cell": {"a": 6.296, "c": 14.94}, "sites": [["Rb", "2a", 0, 0, 0], ["Rb", "4f", 0, 0.5, 0.1278], ["Ga", "2b", 0, 0, 0.5], ["Ga", "8i", 0.2071, 0, 0.2236], ["Ga", "8i", 0.3068, 0, 0.3911]], "relaxed_in": "r²SCAN", "starting_structure": "a calculated one from the Materials Project"}, "values": {"largest_longitudinal_e_C_per_m2": 0.1, "largest_longitudinal_d_pC_per_N": 1.8, "largest_shear_d_pC_per_N": 4.8, "size_of_hydrostatic_d_pC_per_N": 0.0, "largest_longitudinal_g_mV_m_per_N": 7.1, "largest_thickness_coupling_k2_percent": 0.1, "largest_shear_thickness_coupling_k2_percent": 0.2, "largest_clamped_film_e31f_C_per_m2": 0.15, "largest_harvesting_figure_GPa": 0.08, "e_C_per_m2": {"e15": 0.14, "e31": -0.02}, "d_pC_per_N": {"d15": 4.8, "d31": -0.2}, "elastic_constants_GPa": {"C11": 89.2, "C12": 6.5, "C13": 14.5, "C33": 91.7, "C44": 29.4, "C66": 14.7}}, "ground_state": {"method": "r²SCAN", "program": "dft", "energy_above_hull_meV_per_atom": 0, "magnetic_order": "none"}, "notes_on_the_results": {"notes": ["The longitudinal e is largest in size along (x, y, z) = (0.82, 0.00, 0.58), at +0.10 C/m². Of that, +0.08 comes from the electrons with the atoms held, and +0.02 from the atoms' shifts.", "A plate's most nearly longitudinal thickness vibration has a coupling k² of up to 0.1%, with the plate's normal along (x, y, z) = (0.78, 0.00, 0.63). Along it, the static permittivity with the cell held is 28.3, and the stiffness against stretching is 82 GPa. A shear thickness vibration's k² is up to 0.2%, with the normal along a. Its motion is along (x, y, z) = (0.00, 0.00, 1.00), with an e of 0.14 C/m² in size and a stiffness at zero field of 29.4 GPa. The static permittivity along that normal is 31.9.", "In a film that its substrate holds in the plane, the transverse coefficient e₃₁,f, which is the charge on its faces for a stretch in the plane, is up to 0.15 C/m² in size, with the film's normal along (x, y, z) = (0.83, 0.00, 0.56). With that normal, e₃₁,f is −0.15 C/m² for a stretch along (x, y, z) = (−0.56, 0.00, 0.83), against −0.01 for one across that. Of the −0.15, 0.00 comes from the electrons with the atoms held, and −0.15 from the atoms' shifts, to which the vibration at 56 cm⁻¹ (83% Rb and 17% Ga, by kinetic energy) gives −0.10. The harvesting figure e₃₁,f²/ε is up to 0.08 GPa, with the normal along (x, y, z) = (0.81, 0.00, 0.58), where the film's relative permittivity is 28.8.", "In size, the largest longitudinal d is 1.8 pC/N, along (x, y, z) = (0.82, 0.00, 0.58). The largest voltage coefficient g of a plate with electrodes on its faces, which is d over the free crystal's permittivity, both along its normal, is 7.1 mV m/N, along (x, y, z) = (0.79, 0.00, 0.62). The largest shear coefficient of any cut is 4.8 pC/N in size, with the field along a, and the shear in a plane that contains the field. The crystal isn't polar, so an equal pressure on all sides gives no polarisation.", "A run warned that its k-mesh is coarse for the Berry phase, since the states at two neighbouring points overlap by only 0.68. So e and the figures that follow from it may be off, by an amount that we haven't tested.", "The remaining notes are on the crystal's structure and ground state.", "In r²SCAN, a gap as narrow as this crystal's is often half the real one, or less."]}, "run_times": {"this_property": ["r²SCAN DFPT Γ-point phonons, permittivity and Born charges with their ground state (12 atoms, 147 k-points, 10×10×10 k-mesh for the density and further k-points of its own for the field's response): 1.7 min on 16 vCPUs (AMD EPYC).", "r²SCAN single point with Berry-phase polarisation (12 atoms, 7×7×7 k-mesh): 48 s on 4 vCPUs (Intel Xeon).", "r²SCAN single point with Berry-phase polarisation, 4 runs (12 atoms, 7×7×7 k-mesh): 8 to 28 s each on 16 vCPUs, summing to 82 s.", "Together these used 52 vCPU-minutes."]}}